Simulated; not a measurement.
{"formula": "Rb2(SH)I", "space_group": "P2_1/m", "property": "refractive index and optical absorption", "method": {"name": "r²SCAN+rVV10 by independent particles, moved to HSE06's gap, without excitons, local fields, phonons or spin–orbit coupling", "program": "dft", "known_error": "In our tests on 54 crystals with direct gaps over 1.2 eV, it missed the refractive index measured below the gap by 3% on average, while Abbe numbers were about a quarter too high, and absorption near the edge was often only half the measured."}, "notes": ["If p, d or f levels of I form a band edge, spin–orbit coupling mixes them, which can shrink the spread between polarisations.", "The remaining notes are on the crystal's structure and ground state.", "The gap in r²SCAN+rVV10 is typically 20 to 30% too narrow, by our tests."], "caution": "Some of these results are doubtful; see the notes after them.", "structure": {"cell": {"a": 7.11, "b": 5.168, "c": 9.529, "beta": 99.32}, "sites": [["Rb", "2e", 0.2141, 0.25, 0.3559], ["Rb", "2e", 0.2659, 0.25, 0.9039], ["H", "2e", 0.6348, 0.25, 0.7575], ["S", "2e", 0.7684, 0.25, 0.8751], ["I", "2e", 0.7171, 0.25, 0.3675]], "relaxed_in": "r²SCAN+rVV10", "starting_structure": "a calculated one from the Alexandria database"}, "values": {"refractive_index_at_long_wavelengths": 1.7, "electronic_permittivity": 2.87, "refractive_index_at_589_nm": 1.73, "refractive_index_at_589_nm_by_polarisation": {"at 29° from c": 1.72, "along b": 1.73, "at 20° from a": 1.74}, "birefringence_at_long_wavelengths": 0.007, "birefringence_at_589_nm": 0.011, "abbe_number": 28, "onset_of_direct_absorption_at_1_per_μm_eV": 4.6, "onset_above_band_gap_eV": 0.07, "onset_of_direct_absorption_at_10_per_μm_eV": 5.41, "direct_absorption_at_589_nm_per_μm": 0, "efficiency_of_an_ideal_solar_cell_0.5_μm_thick_by_direct_absorption_percent": 0.0}, "ground_state": {"method": "r²SCAN+rVV10", "program": "dft", "energy_above_hull_meV_per_atom": 13, "magnetic_order": "none"}, "notes_on_the_results": {"notes": ["Every transition is moved up by 0.62 eV, which makes the least direct gap 4.53 eV, as in HSE06. That is also its band gap.", "The transition across r²SCAN+rVV10's least direct gap, at Γ, is allowed: its Kane energy 2|p|²/m is 1.68 eV, as a mean over polarisations. Another strong transition lies only 0.07 eV higher, and isn't counted.", "Some polarisation reaches 1 per μm at 4.55 eV, and at 5.15 eV all of them do, a spread of 0.60 eV. The first polarisation lies along b and the last at 45° from c, 90° apart.", "Up to 12 eV, the mean ε₂, smoothed by 0.1 eV, has peaks of 3.9 at 6.8 eV and 5.0 at 9.3 eV.", "Spin–orbit coupling, which is left out, narrows the least direct gap by 0.10 eV, and may move the onsets by as much.", "The onsets share the error of HSE06's gap. In our tests on crystals other than halides to which it gave 4 to 6 eV, HSE06 missed 14 measured band gaps by 0.4 eV on average, nearly always too narrow, and 28 edges of absorption by as much, either way."]}, "run_times": {"this_property": ["HSE06 single point with band energies (10 atoms, 18 k-points, bands at 6 k-points): 13 s on 16 vCPUs (Intel Xeon).", "r²SCAN+rVV10 single point with independent-particle optics (10 atoms, 48 k-points, 102 bands, k·p interpolation between the k-points): 70 s on 4 vCPUs (Intel Xeon).", "r²SCAN+rVV10 single point with independent-particle optics (10 atoms, 48 k-points, 1 k-point for the optics, 28 empty bands): 40 s on 4 vCPUs (Intel Xeon).", "Together these used 11 vCPU-minutes."]}}